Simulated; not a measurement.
{"formula": "Bi2S3", "space_group": "Pnma", "property": "the elastic constants, and the bulk, shear and Young's moduli", "method": {"name": "small strains, starting from the crystal as relaxed in PBE", "program": "our DFT code", "run_in": "PBE", "as_run": ["Our DFT code strained the relaxed crystal, in PBE."], "by_quantity": ["elastic constant C₁₁, elastic constant C₁₂, elastic constant C₁₃, elastic constant C₃₃, elastic constant C₄₄, elastic constant C₆₆: PBE; from a calculation that gave no moduli"], "in_general": "The cell is strained slightly along each independent direction, its atoms are relaxed, and the elastic constants are read from the stresses, in the ground state's own method and magnetic order. The moduli are Hill's means for a dense polycrystal at 0 K. They say how a perfect crystal gives at first, and nothing of when it yields or breaks. Our DFT code, VASP or ABINIT gives the forces and stresses, and our own scripts fit the constants to them. Outside our DFT code they also relax the atoms, and they correct VASP's stress for its cutoff."}, "notes": ["Our DFT code strained the relaxed crystal, in PBE."], "structure": {"cell": {"a": 11.852, "b": 4.02, "c": 11.184}, "sites": [["Bi", "4c", 0.021, 0.25, 0.1729], ["Bi", "4c", 0.3459, 0.25, 0.9675], ["S", "4c", 0.0468, 0.25, 0.6299], ["S", "4c", 0.2099, 0.25, 0.3097], ["S", "4c", 0.3776, 0.25, 0.5538]], "relaxed_in": "PBE", "starting_structure": "a measured one from the Crystallography Open Database"}, "values": {"bulk_modulus_in_GPa": null, "shear_modulus_in_GPa": null, "Young's_modulus_in_GPa": null}, "notes_on_the_results": {"notes": ["Elastic constants in GPa (atoms relaxed under strains of about 1%, x along a and y in the plane of a and b): C₁₁ = 18.0, C₁₂ = 11.5, C₁₃ = 11.1, C₂₂ = 79.0, C₂₃ = 19.4, C₃₃ = 53.3, C₄₄ = 24.6, C₅₅ = 17.4, C₆₆ = −2.5.", "The crystal is mechanically unstable, and has no moduli: the strain ε₆ lowers its energy."], "on_the_method": {"caveats": ["The crystal is mechanically unstable, and has no moduli: the strain ε₆ lowers its energy."]}}, "run_times": {"this_calculation": ["Our DFT code, PBE relaxation in a fixed cell for the elastic constants, 7 runs (20 atoms, 40 k-points): from 10 s (3 steps) to 45 s (7 steps) on 16 vCPUs, summing to 3.0 min."]}}